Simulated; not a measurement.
{"formula": "Sr6HfO8", "space_group": "Fm-3m", "property": "surface energy and band edges", "of": {"face": "(2 1 0)", "terminations": ["Sr2O2 (out of Sr4O2), with O at 0.77 Å beneath it as cut", "O, with 2 Sr (out of Sr4O2) at 0.18 Å and O at 0.36 Å beneath it as cut"]}, "method": {"name": "r²SCAN on a slab, with HSE06 for the band edges that are marked so", "program": "dft", "known_error": "In our tests on ten faces, ionisation energies were on average 0.4 eV off in HSE06 and 0.8 in r²SCAN, and up to 1.1 and 1.7 too low (MgO), and seven faces' affinities 0.3 and 0.4 eV off on average, and up to 0.9 and 1.2; the surface energy is untested."}, "notes": ["The band edges are the crystal's own, and leave out the face's states in the gap, which either side may hold.", "The cut isn't flat, but goes round some atoms.", "The cut breaks 15.7 Sr–O (2.53 to 2.57 Å) and 2.6 Hf–O (2.13 Å) bonds per nm², for the two new faces together.", "The slab's two sides differ, so its energy and stress are their means, and any pair of numbers is in the order of the terminations.", "The slab is bare and stoichiometric. A learned potential (PET-OMat) chose its cut and starting positions, from which r²SCAN relaxed it, with its middle held. A reconstruction may have been missed.", "The values leave out spin–orbit coupling.", "The remaining notes are on the crystal's structure and ground state.", "The gap in r²SCAN is typically 20 to 30% too narrow, by our tests."], "caution": "Some of these results are doubtful; see the notes after them.", "structure": {"cell": {"a": 10.132}, "sites": [["Sr", "24d", 0, 0.25, 0.25], ["Hf", "4a", 0, 0, 0], ["O", "8c", 0.25, 0.25, 0.25], ["O", "24e", 0.2098, 0, 0]], "relaxed_in": "r²SCAN", "starting_structure": "a calculated one, made by putting other elements into a structure from the Materials Project or the Crystallography Open Database and relaxing it with the learned potential PET-OMat", "slab": {"atoms": 120, "thickness_A": 18.1, "surface_cell": {"a": 10.13, "b": 12.41, "gamma": 114.1}}}, "values": {"mean_surface_energy_J_per_m2": 1.09, "ionisation_energy_eV": [4.7, 4.12], "electron_affinity_eV": [0.56, -0.02], "ionisation_energy_hse06_eV": [5.34, 4.76], "electron_affinity_hse06_eV": [0.22, -0.36], "filled_surface_states_above_valence_top_eV": 0.9, "empty_surface_states_below_conduction_bottom_eV": 0.85, "mean_tensile_surface_stress_averaged_over_directions_N_per_m": 0.4, "outer_atoms_move_out_from_slab_middle_A": [{"Sr": -0.04, "O": -0.13}, {"O": -0.3}]}, "ground_state": {"method": "r²SCAN", "program": "dft", "energy_above_hull_meV_per_atom": 24, "magnetic_order": "none"}, "notes_on_the_results": {"notes": ["The lowest of the face's empty states lies only 0.83 eV under the lower of the two vacuum levels. If it's on that side, it may reach well outside the face.", "Another cut of this face gives 1.04 J/m², as the mean of its two sides."]}, "run_times": {"this_property": ["The learned potential PET-OMat, first guess at the structure, which DFT may not use (15 atoms): 9 s on 4 vCPUs (AMD EPYC).", "The learned potential PET-OMat, screening and relaxations of candidate slabs, 2 runs (at most 128 atoms): 49 s (1 face) and 2.3 min (7 faces) on 16 vCPUs (AMD EPYC).", "r²SCAN single point, 10 runs (cell with vacuum): from 13 s (60 atoms, 9 k-points) to 50 s (120 atoms, 4 k-points) on 16 vCPUs (AMD EPYC), summing to 5.1 min.", "r²SCAN single point, 4 runs: from 11 s (15 atoms, 45 k-points) to 31 s (45 atoms, 4 k-points, cell with vacuum) on 4 vCPUs (AMD EPYC), summing to 90 s.", "r²SCAN relaxation in a fixed cell, 6 runs (cell with vacuum): from 17 s (45 atoms, 9 k-points, 7 steps) to 86 s (120 atoms, 4 k-points, 6 steps) on 16 vCPUs (AMD EPYC), summing to 4.6 min.", "r²SCAN single point with band energies, 3 runs (bands at 10 k-points, cell with vacuum): from 28 s (60 atoms, 9 k-points) to 2.8 min (120 atoms, 4 k-points) on 16 vCPUs (AMD EPYC), summing to 5.7 min.", "r²SCAN single point with band energies (15 atoms, 3×3×3 k-mesh, bands at 1 k-point): 8 s on 4 vCPUs (AMD EPYC).", "HSE06 single point with band energies (15 atoms, 3×3×3 k-mesh, bands at 1 k-point): 14 s on 16 vCPUs (AMD EPYC).", "HSE06 single point, 3 runs (cell with vacuum): from 6.2 min (45 atoms, 4 k-points) to 28 min (75 atoms, 2 k-points) on 16 vCPUs (AMD EPYC), summing to 55 min.", "Together these used 20 vCPU-hours.", "These runs were for 3 cuts of its faces together."]}}